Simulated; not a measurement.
{"formula": "Ni2GaO4", "space_group": "Fd-3m", "property": "optical response and colour of a metal", "method": {"name": "r²SCAN+U (U = 2.4 eV on Ni)", "program": "dft", "known_error": "In our tests on 21 metals, its reflectance near 633 nm missed the measured one by 4 percentage points in the median, but by 19 to 28 in copper, TiN and AuAl₂, and in an earlier test by 38 in VN."}, "notes": ["The spectrum is that of independent particles, without local fields or spin–orbit coupling. The free electrons' damping isn't calculated, but taken as 0.1 eV. The transitions between bands are smeared by 0.1 eV, and their lifetimes, which would smooth peaks and dips, are left out.", "A reflectance is a flat surface's at normal incidence, and the colour is that of its mirror reflection in daylight. They and ε are means over polarisations. The film is free-standing and has that mean ε, and the sunlight is AM1.5G. The sphere is far smaller than the wavelength, and a value for a range is a mean over photon energy. The dip is the lowest clear local minimum from 390 to 750 nm, and its place is only rough.", "These are the figures of the magnetic order that is given, and can change much with that order. The plasma energy and colour can be far off if the moments are false.", "The lowest plasmon is taken as the first energy at which ε₁ rises through zero with an ε₂ under 2, or under 5 if that zero is sharp. The strongest peak of energy loss can lie far higher.", "The remaining notes are on the crystal's structure and ground state.", "r²SCAN+U can choose the wrong magnetic order, or give one to a crystal that really has none."], "caution": "The crystal's structure or ground state is in some doubt; see the notes after the results.", "values": {"unscreened_plasma_energy_of_free_electrons_eV": 1.92, "lowest_plasmon_eV": 1.25, "interband_onset_eV": null, "width_of_clear_window_above_plasmon_eV": 0.0, "reflectance_percent": {"450 nm": 10, "550 nm": 5, "633 nm": 39, "650 nm": 65}, "permittivity_at_633_nm": {"ε1": -0.55, "ε2": 0.69}, "dip_in_reflectance": {"wavelength_nm": 580, "reflectance_percent": 3}, "interband_ε2": {"0.5 eV": 21, "0.75 eV": 9.8, "1 eV": 4.5, "1.25 eV": 1.1, "1.5 eV": 5.8, "2 eV": 0.68, "3 eV": 1.1, "5 eV": 3.4}, "plasmonic_quality_−ε1/ε2_at_633_nm": 0.79, "colour_CIELAB": {"L*": 35, "a*": 34, "b*": -2, "C*": 34}, "sunlight_absorbed_by_an_opaque_piece_percent": 67, "daylight_through_a_10_nm_film_percent": 89, "absorption_of_a_small_sphere_in_water_um2_per_um3": {"400 to 700 nm": 19, "700 to 1350 nm": 18}, "mean_interband_ε2_from_800_to_2500_nm": 6.6}, "structure": {"origin_choice": 2, "cell": {"a": 8.224}, "sites": [["Ni", "16c", 0, 0, 0], ["Ga", "8b", 0.375, 0.375, 0.375], ["O", "32e", 0.2439, 0.2439, 0.2439]], "relaxed_in": "r²SCAN+U (U = 2.4 eV on Ni)", "starting_structure": "a calculated one from the Open Quantum Materials Database"}, "ground_state": {"method": "r²SCAN+U", "program": "dft", "energy_above_hull_meV_per_atom": 14, "magnetic_order": "ferromagnetic"}, "notes_on_the_results": {"notes": ["The DFT code chose how many empty bands to sum for the spectrum, and its ε₁ includes the higher ones' part at each photon energy. The spectrum's run starts from the saved density of an earlier SCF, which was checked to have the ground state's energy and moments. That SCF may have taken several tries, with other starts or solvers. Those count in the run's time, but not in its input, iterations or warnings.", "With the transitions between bands, the lowest plasmon lies at 1.25 eV, where the mean ε₁ rises through zero and ε₂, with the free electrons' part, is 1.3.", "Up to 8 eV, the mean ε₂ of the transitions between bands has 5 peaks, of which the lowest in energy and the most prominent are 11 at 1.6 eV, 1.8 at 2.8 eV, 3.7 at 4.9 eV and 4.7 at 6.3 eV. It is already over 1 at 0.3 eV, the lowest energy that is looked at, so no onset is given. But it falls under 1 higher up. Counting only energies below 5 eV, it stays there longest from 3.01 eV, and that stretch ends at 4.16 eV. It is over 1 at the plasmon, so no clear window, in which it would stay under 1, opens there.", "Between 0.5 and 5 eV, a small sphere of it in water absorbs with its most prominent peak at 1.85 eV, where its cross-section for each volume is 138 μm² per μm³ and ε is −3.2 + 1.4i. The sphere's plasmon needs ε₁ near −3.5 and a small ε₂.", "The remaining notes are on the crystal's structure and ground state.", "Learned potentials relaxed some other structures of this formula and put them higher, and DFT didn't calculate them, so one may still be lower.", "The crystal comes out as a metal with its U, which suits insulators: a U favours moments, and an order of charges or orbitals that would open a gap can be missed."]}, "run_times": {"this_property": ["r²SCAN+U single point with independent-particle optics (14 atoms, 9×9×9 k-mesh, k·p interpolation between the k-points, spin-polarised): 10 min on 16 vCPUs (Intel Xeon)."]}}